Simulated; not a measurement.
{"formula": "Mg3Co2Ga", "space_group": "Fd-3m", "property": "electric field gradients and quadrupole couplings", "method": {"name": "r²SCAN", "program": "dft", "known_error": "In our tests on 74 crystals, none a known magnet or with a U, 83 quadrupole couplings lay typically 10% from the measured ones, but small ones can be far off, and in four salts with nearly degenerate d orbitals Fe's Mössbauer splittings were mostly 1.6 to 3 times too large."}, "notes": ["The gradients are for atoms at rest. Vzz is the tensor's principal value of largest size. A coupling is the size of eQVzz/h, for the isotope's tabulated quadrupole moment Q (Stone, IAEA, INDC(NDS)-0833, 2021).", "The remaining notes are on the crystal's structure and ground state.", "r²SCAN puts the magnetic metals Cr, Fe and Co too low in energy beside many of their compounds, so one that has been made can seem unstable, most of all where that element is among its competing phases.", "r²SCAN can give a metal moments that are too large, or that the real one lacks, and can choose the wrong order."], "caution": "Some of these results are doubtful; see the notes after them.", "values": {"sites": {"Mg": {"Vzz_1e21_V_per_m2": -1.41, "asymmetry": 0.62, "isotope": "25Mg", "quadrupole_coupling_size_MHz": 6.8, "highest_NQR_line_MHz": 1.92}, "Co": {"Vzz_1e21_V_per_m2": -2.57, "asymmetry": 0.0, "isotope": "59Co", "quadrupole_coupling_size_MHz": 26.1, "highest_NQR_line_MHz": 5.6}, "Ga": {"Vzz_1e21_V_per_m2": -7.68, "asymmetry": 0.0, "Vzz_axis": "along ⟨111⟩", "isotope": "69Ga", "quadrupole_coupling_size_MHz": 31.7, "highest_NQR_line_MHz": 15.9}}}, "structure": {"origin_choice": 2, "cell": {"a": 11.515}, "sites": [["Mg", "48f", 0.4288, 0.125, 0.125], ["Co", "32e", 0.2033, 0.2033, 0.2033], ["Ga", "16c", 0, 0, 0]], "relaxed_in": "r²SCAN", "starting_structure": "a guess, made by putting other elements into another crystal's structure, and relaxing or resizing it with learned potentials"}, "ground_state": {"method": "r²SCAN", "program": "dft", "energy_above_hull_meV_per_atom": 52, "magnetic_order": "ferrimagnetic"}, "notes_on_the_results": {"notes": ["Among the atoms of Ga, Vzz lies along 4 different directions.", "By Löwdin's projections, Ga's p orbital along the axis of Vzz holds 1.01 electrons, and the two across it 1.10 each on average. These counts move charge from anions to cations, so they compare only between sites with like neighbours, and to about 0.03 electron. In our tests an imbalance of under 0.2 electron followed the gradient poorly.", "At Mg and Co, a coarser mesh of k-points may change the gradient by up to a quarter, or by 0.04 × 10²¹ V/m² where it is small.", "The gradients are those of the magnetic state, whose order, uneven filling of the orbitals or slight distortion can give a site a gradient or an asymmetry that the structure's symmetry forbids. Where it makes a site's atoms differ, the largest is given. Vzz runs from −7.68 to −7.42 at Ga, from −1.41 to −1.31 at Mg and from −2.57 to −2.14 at Co. An NQR line leaves out the hyperfine field of that order, which would split it.", "The remaining notes are on the crystal's structure and ground state.", "In its magnetic order, a distortion strains the crystal by up to 1.2% and shifts atoms by up to 0.05 Å, which is averaged out in the structure that is given."]}, "run_times": {"this_property": ["r²SCAN single point with electric field gradients, 2 runs (24 atoms, spin-polarised): 2.5 min (6×6×6 k-mesh) and 2.9 min (8×8×8 k-mesh) on 16 vCPUs (Intel Xeon).", "r²SCAN single point (24 atoms, 6×6×6 k-mesh, spin-polarised): 2.2 min on 16 vCPUs (Intel Xeon).", "Together these used 2.0 vCPU-hours."]}}